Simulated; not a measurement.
{"series": "Exchange of hydroxide, oxide or water for C₆H₆O, to give M(IV) with 1 × phenolate, at a net charge of −2", "what_changes": "the element M", "about": "These values are gathered from the members' own records, and the series may have further members that aren't given here. A pair of members is compared in the methods that have both. The methods disagree on it if two put it in opposite orders, each by more than any stated margin, and it's otherwise too close to tell if one is within that margin. Signs are counted likewise. A percentage is null where the mean size is within the margin. Agreement between methods doesn't show that they're right.", "quantities": [{"quantity": "log₁₀ K of exchange, with 12 outer waters", "methods_and_checks": ["Single points in def2-TZVPD and SMD water, with any CCSD(T) in a local approximation (DLPNO) and near its basis limit, on B3LYP-D4's structures and vibrations of the lowest forms that a learned potential proposed, at 25 °C. Any CCSD(T) has ωB97M-V's outer waters. All methods share their arrangements, which scatter by about 6 kJ/mol a solute, so small differences between members may be chance. We found too few measured constants of this sort to check it. As a rough guide, this is the check of our binding constants. Against 553 binding constants that were measured, or follow from measured constants, ωB97M-V's values with 12 outer waters were 2.5 powers of ten off on average (50% of their mean size), with a mean error of +1.8.", {"for": ["Ti"], "about": "The local approximation can err more for a metal's oxo ions than for other species. On seven such reactions it was within 0.04 eV of canonical CCSD(T) for four, and off by 1.0, 2.2 and 2.3 powers of ten for the rest, the last being for HMnO₄'s pKa with no outer waters, which it puts at −2.0 against the canonical −4.3 (about 50% off)."}], "members": [{"member": "Si", "note": "[SiO₂(OH)₂]²⁻ + C₆H₆O ⇌ [SiO₂(C₆H₅O)(OH)]²⁻ + H₂O.", "ωB97M-V": -1.9, "PBE0-D3(BJ)": -2.8, "r²SCAN-D4": -3.1, "CCSD(T)": -1.7}, {"member": "Ti", "note": "[TiO(OH)₄]²⁻ + C₆H₆O ⇌ [TiO(C₆H₅O)(OH)₃]²⁻ + H₂O.", "ωB97M-V": 1.4, "PBE0-D3(BJ)": 1.7, "r²SCAN-D4": 1.6, "CCSD(T)": 2.1}, {"member": "Ge", "note": "[Ge(OH)₆]²⁻ + C₆H₆O ⇌ [Ge(C₆H₅O)(OH)₅]²⁻ + H₂O.", "ωB97M-V": 2.0, "PBE0-D3(BJ)": 1.5, "r²SCAN-D4": 1.0, "CCSD(T)": 2.3}, {"member": "Hf", "note": "[Hf(OH)₆]²⁻ + C₆H₆O ⇌ [Hf(C₆H₅O)(OH)₅]²⁻ + H₂O. Its record lists a doubt.", "ωB97M-V": 5.3, "PBE0-D3(BJ)": 5.1, "r²SCAN-D4": 5.1, "CCSD(T)": 5.6}], "agreement": {"margin": 0.5, "all methods": {"on_each_member's_sign": {"agree": 4, "disagree": 0}, "on_each_pair's_order": {"agree": 5, "disagree": 1}}, "PBE0-D3(BJ) against ωB97M-V": {"on_each_member's_sign": {"agree": 4, "disagree": 0}, "on_each_pair's_order": {"agree": 5, "disagree": 0, "too_close_to_tell": 1}, "mean_difference": -0.325, "mean_absolute_difference_as_percent_of_the_mean_size": 17.9, "mean_absolute_difference_in_changes_between_members_as_percent_of_their_mean_size": 17.6}, "r²SCAN-D4 against ωB97M-V": {"on_each_member's_sign": {"agree": 4, "disagree": 0}, "on_each_pair's_order": {"agree": 5, "disagree": 1}, "mean_difference": -0.55, "mean_absolute_difference_as_percent_of_the_mean_size": 24.5, "mean_absolute_difference_in_changes_between_members_as_percent_of_their_mean_size": 22.5}, "CCSD(T) against ωB97M-V": {"on_each_member's_sign": {"agree": 4, "disagree": 0}, "on_each_pair's_order": {"agree": 5, "disagree": 0, "too_close_to_tell": 1}, "mean_difference": 0.375, "mean_absolute_difference_as_percent_of_the_mean_size": 14.2, "mean_absolute_difference_in_changes_between_members_as_percent_of_their_mean_size": 6.8}}}, {"quantity": "log₁₀ K of exchange, with no outer waters", "methods_and_checks": ["Single points in def2-TZVPD and SMD water, with any CCSD(T) in a local approximation (DLPNO) and near its basis limit, on B3LYP-D4's structures and vibrations of the lowest forms that a learned potential proposed, at 25 °C. Each species' form was chosen by ωB97M-V, allowing for outer waters, and so needn't be its lowest without them, or in another method. We found too few measured constants of this sort to check it. As a rough guide, this is the check of our binding constants. Against 553 binding constants that were measured, or follow from measured constants, ωB97M-V's values with no outer waters were 9.3 powers of ten off on average (185% of their mean size), with a mean error of +9.3.", {"for": ["Ti"], "about": "The local approximation can err more for a metal's oxo ions than for other species. On seven such reactions it was within 0.04 eV of canonical CCSD(T) for four, and off by 1.0, 2.2 and 2.3 powers of ten for the rest, the last being for HMnO₄'s pKa with no outer waters, which it puts at −2.0 against the canonical −4.3 (about 50% off)."}], "members": [{"member": "Si", "note": "[SiO₂(OH)₂]²⁻ + C₆H₆O ⇌ [SiO₂(C₆H₅O)(OH)]²⁻ + H₂O.", "ωB97M-V": -1.2, "PBE0-D3(BJ)": -1.2, "r²SCAN-D4": -0.9, "LC-ωPBE-D3(BJ)": -1.2, "CCSD(T)": -1.0}, {"member": "Ti", "note": "[TiO(OH)₄]²⁻ + C₆H₆O ⇌ [TiO(C₆H₅O)(OH)₃]²⁻ + H₂O.", "ωB97M-V": 2.6, "PBE0-D3(BJ)": 3.2, "r²SCAN-D4": 3.3, "LC-ωPBE-D3(BJ)": 2.9, "CCSD(T)": 3.3}, {"member": "Ge", "note": "[Ge(OH)₆]²⁻ + C₆H₆O ⇌ [Ge(C₆H₅O)(OH)₅]²⁻ + H₂O.", "ωB97M-V": 0.6, "PBE0-D3(BJ)": 0.5, "r²SCAN-D4": 0.7, "LC-ωPBE-D3(BJ)": 0.5, "CCSD(T)": 0.9}, {"member": "Hf", "note": "[Hf(OH)₆]²⁻ + C₆H₆O ⇌ [Hf(C₆H₅O)(OH)₅]²⁻ + H₂O. Its record lists a doubt.", "ωB97M-V": 2.7, "PBE0-D3(BJ)": 3.1, "r²SCAN-D4": 3.2, "LC-ωPBE-D3(BJ)": 2.8, "CCSD(T)": 2.9}], "agreement": {"margin": 0.5, "all methods": {"on_each_member's_sign": {"agree": 3, "disagree": 0, "too_close_to_tell": 1}, "on_each_pair's_order": {"agree": 5, "disagree": 0, "too_close_to_tell": 1}}, "PBE0-D3(BJ) against ωB97M-V": {"on_each_member's_sign": {"agree": 3, "disagree": 0, "too_close_to_tell": 1}, "on_each_pair's_order": {"agree": 5, "disagree": 0, "too_close_to_tell": 1}, "mean_difference": 0.225, "mean_absolute_difference_as_percent_of_the_mean_size": 15.5, "mean_absolute_difference_in_changes_between_members_as_percent_of_their_mean_size": 18.2}, "r²SCAN-D4 against ωB97M-V": {"on_each_member's_sign": {"agree": 4, "disagree": 0}, "on_each_pair's_order": {"agree": 5, "disagree": 0, "too_close_to_tell": 1}, "mean_difference": 0.4, "mean_absolute_difference_as_percent_of_the_mean_size": 22.5, "mean_absolute_difference_in_changes_between_members_as_percent_of_their_mean_size": 14.6}, "LC-ωPBE-D3(BJ) against ωB97M-V": {"on_each_member's_sign": {"agree": 3, "disagree": 0, "too_close_to_tell": 1}, "on_each_pair's_order": {"agree": 5, "disagree": 0, "too_close_to_tell": 1}, "mean_difference": 0.075, "mean_absolute_difference_as_percent_of_the_mean_size": 7.0, "mean_absolute_difference_in_changes_between_members_as_percent_of_their_mean_size": 9.5}, "CCSD(T) against ωB97M-V": {"on_each_member's_sign": {"agree": 4, "disagree": 0}, "on_each_pair's_order": {"agree": 5, "disagree": 0, "too_close_to_tell": 1}, "mean_difference": 0.35, "mean_absolute_difference_as_percent_of_the_mean_size": 19.7, "mean_absolute_difference_in_changes_between_members_as_percent_of_their_mean_size": 11.7}}}, {"quantity": "the product's shortest bond from the centre to that ligand, in Å", "methods_and_checks": ["B3LYP-D4 in C-PCM water, with no outer waters. Each species' form was chosen by ωB97M-V, allowing for outer waters, and so needn't be its lowest without them, or in another method."], "members": [{"member": "Si", "note": "In [SiO₂(C₆H₅O)(OH)]²⁻.", "B3LYP-D4": 1.74}, {"member": "Ti", "note": "In [TiO(C₆H₅O)(OH)₃]²⁻.", "B3LYP-D4": 2.033}, {"member": "Ge", "note": "In [Ge(C₆H₅O)(OH)₅]²⁻.", "B3LYP-D4": 1.99}, {"member": "Hf", "note": "In [Hf(C₆H₅O)(OH)₅]²⁻.", "B3LYP-D4": 2.135}]}]}